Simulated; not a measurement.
{"series": "Capture at the levels of V_Si in 4H-SiC", "what_changes": "the charge", "about": "These values are gathered from the members' own records, and the series may have further members that aren't given here. A pair of members is compared in the methods that have both. The methods disagree on it if two put it in opposite orders, each by more than any stated margin, and it's otherwise too close to tell if one is within that margin. Signs are counted likewise. A percentage is null where the mean size is within the margin. Agreement between methods doesn't show that they're right.", "quantities": [{"quantity": "the level above the valence band, in eV", "methods_and_checks": ["DFT, in supercells of 120 to 224 sites, with the screened hybrid HSE06, r²SCAN with 1/ε∞ of exact exchange (DD-r²SCAN), the middle-range hybrid HISS and plain r²SCAN. Each has its own band edges and its own curves, along the line between the two charges' minima. A small v is a vacancy. HSE06's levels passed their lab check, missing 55 measured ones, mostly in Si, Ge and GaN, by 0.13 eV on average (10% of the gap), while HISS's and r²SCAN's failed it. HSE06's differences within a host missed by 0.14 eV, nearly their own mean size, its only three in oxides were about 0.4 eV too shallow, and no gate oxide or silicon nitride was checked."], "members": [{"member": "(+1/0)", "note": "It lies on the quasi-cubic site of Si.", "HSE06": 1.06, "DD-r²SCAN": 1.2, "r²SCAN": 0.98}, {"member": "(0/-1)", "note": "It lies on the quasi-cubic site of Si.", "HSE06": 1.96, "HISS": 1.98, "r²SCAN": 1.76}]}, {"quantity": "the mean of the two charges' relaxation energies, in eV", "methods_and_checks": ["DFT, in supercells of 120 to 224 sites, with the screened hybrid HSE06, r²SCAN with 1/ε∞ of exact exchange (DD-r²SCAN), the middle-range hybrid HISS and plain r²SCAN. Each has its own band edges and its own curves, along the line between the two charges' minima. A small v is a vacancy. These missed their lab check: 20 in HSE06, mostly in GaN, were too large by 0.17 eV on average (53% of their mean), as an offset and not a factor, though changes within a host were good to 28%."], "members": [{"member": "(+1/0)", "note": "It lies on the quasi-cubic site of Si.", "HSE06": 0.36, "DD-r²SCAN": 0.36, "HISS": 0.4, "r²SCAN": 0.32}, {"member": "(0/-1)", "note": "It lies on the quasi-cubic site of Si.", "HISS": 0.43, "r²SCAN": 0.33}]}, {"quantity": "the classical barrier to capturing an electron, in eV, where the level is in the gap and the curves give one under 2.5", "methods_and_checks": ["DFT, in supercells of 120 to 224 sites, with the screened hybrid HSE06, r²SCAN with 1/ε∞ of exact exchange (DD-r²SCAN), the middle-range hybrid HISS and plain r²SCAN. Each has its own band edges and its own curves, along the line between the two charges' minima. A small v is a vacancy. These missed their lab check: half of 16 in HSE06 were 0.12 to 2.3 eV where the measured activation energy is under 0.09, so a high one doesn't show that the real capture is slow."], "members": [{"member": "(+1/0)", "note": "It lies on the quasi-cubic site of Si. HSE06's rests on an extended curve."}, {"member": "(0/-1)", "note": "It lies on the quasi-cubic site of Si."}]}, {"quantity": "the classical barrier to capturing a hole, in eV, where the level is in the gap and the curves give one under 2.5", "methods_and_checks": ["DFT, in supercells of 120 to 224 sites, with the screened hybrid HSE06, r²SCAN with 1/ε∞ of exact exchange (DD-r²SCAN), the middle-range hybrid HISS and plain r²SCAN. Each has its own band edges and its own curves, along the line between the two charges' minima. A small v is a vacancy. These missed their lab check: half of 16 in HSE06 were 0.12 to 2.3 eV where the measured activation energy is under 0.09, so a high one doesn't show that the real capture is slow."], "members": [{"member": "(+1/0)", "note": "It lies on the quasi-cubic site of Si."}, {"member": "(0/-1)", "note": "It lies on the quasi-cubic site of Si. HSE06's rests on an extended curve."}]}]}